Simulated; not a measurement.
{"material": "amorphous Ge₃₃Se₆₇", "family": "selector and phase-change alloys", "design": {"base": "Se", "second": "Ge", "second_percent": 33, "third": null, "third_percent": 0, "fourth": null, "fourth_percent": 0}, "nominal_atomic_percent": {"Ge": 33.0, "Se": 67.0}, "method": "One cell of this glass, which learned potentials quenched from the melt and DFT then relaxed. One cell's values scatter about the glass's. The melts were cooled under a load, which was chosen to bring six trial glasses near their measured densities. So fast a quench leaves more disorder than a real glass has, and the composition may really crystallise or unmix. VASP then calculated the cells in r²SCAN+rVV10 at one k-point, without spin. A cell counts as relaxed if no force is over 0.15 eV/Å. A learned potential proposes how the ions follow a strain or a field, and directions in which it slides are pinned. That can leave one cell's modulus a fifth too high. The moduli are Voigt's averages, an upper bound. Neighbours are counted within 0.4 Å of the sum of their covalent radii but not across four-membered rings, and their means are over the atoms. The mean bond length averages each kind of bond's median. The formation energy is from the elements' crystals and molecules, whose runs had their own cutoff and k-meshes, with no correction. The electrons' responses are plain r²SCAN's. The spectrum is of independent electrons on a finer mesh, with the empty bands raised by HSE06's shift. Tauc's line is fitted where α is 100,000 to 400,000 per cm. The index is at 1550 nm, from that spectrum alone. The index leaves out the defects' absorption, below the Tauc gap or under 0.25 eV in r²SCAN. A nearly gapless cell's index can be a fifth from the others'.", "check_against_measurements": {"summary": "Against measurements on chalcogenide films and glasses, this method's mean error, and its root-mean-square error in a change, were: density 3% low and 4% (32 cases, and 1 with no value); Young's modulus 14% low and 20% (32 cases); index 7% high and 11% (18 cases); dielectric constant κ 4% high and 24% (8 cases, and 2 with no value); Tauc gap 22% low and 29% (27 cases). Over amorphous materials of all sorts, they were 1% high and 2% for 50 bond lengths, and 1% high and 13% for 53 coordination numbers. Between like materials the Tauc gap did no better than predicting no change. There were too few cases to judge dielectric constant κ. No formation energy or thermal conductivity was compared.", "properties": {"density": {"bar": "met", "least_change_taken_as_resolved": "10%"}, "Young's modulus": {"bar": "missed, with an error in a change of 20%, against a bar of 13% and 44% for predicting no change", "least_change_taken_as_resolved": "22%"}, "refractive index": {"bar": "missed, with an error in a change of 11%, against a bar of 3.5% and 22% for predicting no change", "least_change_taken_as_resolved": "13%"}, "mean bond length": {"bar": "missed, with an error in a change of 2.7% among films, against a bar of 2% and 22% for predicting no change", "least_change_taken_as_resolved": "4%"}, "mean coordination number": {"bar": "missed, with an error in a change of 13% (15% among films), against a bar of 10% and 69% for predicting no change", "least_change_taken_as_resolved": "17%"}}, "failed": {"Tauc gap, between like materials": "an error in a change of 29%, against a bar of 9% and 24% for predicting no change"}}, "atoms_in_the_cell": {"Ge": 33, "Se": 67}, "density_g_per_cm3": 4.13, "youngs_modulus_gpa": 15.455, "mean_coordination": 2.66, "mean_bond_length_angstrom": 2.381, "formation_energy_ev_per_atom": -0.177, "static_dielectric_constant": 8.365, "refractive_index": 2.518, "tauc_gap_ev": 1.3, "bulk_modulus_gpa": 13.037, "shear_modulus_gpa": 5.933, "electronic_dielectric_constant": 6.134, "hse06_gap_between_levels_at_gamma_ev": 1.081, "failures": [], "structure_from_the_learned_potential": {"cubic_cell_side_angstrom": 14.496, "positions_angstrom": {"Ge": [[0.108, 2.122, 14.251], [0.216, 1.813, 5.241], [2.979, 11.566, 2.24], [11.179, 1.885, 0.159], [3.222, 7.522, 8.432], [0.099, 2.268, 10.177], [8.649, 12.375, 3.839], [10.644, 5.86, 13.991], [13.63, 7.76, 4.608], [8.935, 4.733, 7.294], [11.939, 2.661, 7.957], [11.615, 8.269, 12.29], [7.608, 11.48, 10.228], [1.671, 13.654, 4.857], [5.603, 9.953, 7.751], [1.794, 7.908, 3.053], [1.965, 10.871, 7.37], [6.96, 8.809, 12.479], [1.16, 11.034, 10.992], [7.336, 8.974, 4.352], [2.83, 4.41, 9.517], [10.634, 11.222, 10.538], [7.478, 1.722, 13.709], [1.947, 11.493, 13.901], [5.732, 2.039, 10.886], [1.654, 4.027, 2.717], [10.338, 6.491, 5.18], [7.584, 7.222, 1.049], [5.505, 3.777, 7.439], [2.513, 2.187, 12.245], [13.811, 9.988, 9.773], [11.074, 10.296, 4.802], [8.807, 1.28, 2.073]], "Se": [[6.037, 2.802, 5.326], [12.363, 5.778, 4.26], [2.048, 9.506, 12.604], [14.136, 8.758, 2.53], [7.013, 5.266, 8.519], [4.887, 4.177, 3.777], [8.727, 4.789, 4.92], [7.92, 2.671, 11.6], [12.893, 4.84, 8.175], [12.109, 11.466, 3.017], [2.218, 1.085, 14.347], [0.788, 12.883, 12.411], [12.941, 0.479, 13.938], [12.841, 7.902, 10.302], [9.736, 8.521, 3.775], [1.355, 7.349, 5.33], [9.34, 0.23, 14.354], [12.454, 1.386, 9.952], [4.891, 7.67, 13.3], [3.569, 2.629, 2.533], [2.361, 6.527, 10.473], [11.439, 10.595, 12.7], [11.074, 3.646, 13.087], [0.771, 4.114, 4.913], [9.071, 9.637, 9.738], [10.965, 2.171, 2.503], [12.606, 7.185, 14.151], [5.268, 14.296, 11.574], [2.555, 12.065, 9.323], [2.608, 6.033, 1.829], [7.181, 8.49, 6.634], [10.051, 11.857, 1.964], [9.717, 11.866, 5.902], [0.498, 3.69, 8.316], [0.701, 8.988, 8.105], [9.467, 5.8, 1.532], [7.742, 0.084, 3.806], [3.586, 5.085, 7.178], [2.005, 0.891, 10.324], [9.586, 2.624, 8.16], [10.394, 6.605, 7.579], [5.628, 0.274, 13.85], [6.436, 12.116, 8.25], [14.077, 3.606, 1.486], [12.365, 11.695, 8.984], [9.667, 6.884, 12.08], [0.187, 0.321, 3.388], [0.764, 11.764, 1.447], [3.648, 9.311, 2.639], [12.555, 9.193, 6.226], [6.659, 11.108, 3.578], [7.243, 2.88, 1.266], [6.254, 11.157, 12.106], [3.725, 13.198, 3.789], [5.376, 1.695, 8.593], [1.959, 0.815, 6.522], [0.512, 11.764, 5.689], [12.451, 1.481, 5.967], [8.009, 9.324, 0.215], [6.235, 5.924, 14.084], [4.427, 3.563, 12.186], [4.125, 11.978, 0.189], [0.456, 3.605, 12.275], [3.862, 10.148, 6.156], [9.284, 13.16, 10.631], [6.396, 7.186, 3.145], [5.097, 8.641, 9.608]]}}, "structure_relaxed_by_dft": {"cubic_cell_side_angstrom": 14.566, "positions_angstrom": {"Ge": [[0.324, 2.47, 14.512], [0.192, 1.842, 5.192], [3.036, 11.597, 2.382], [11.349, 2.044, 14.555], [3.128, 7.526, 8.54], [14.125, 2.56, 10.55], [8.697, 12.379, 3.767], [10.591, 5.979, 14.104], [13.682, 7.849, 4.708], [9.021, 4.697, 7.288], [12.097, 2.578, 7.754], [11.689, 8.388, 12.463], [7.546, 11.431, 10.365], [1.64, 13.706, 4.929], [5.526, 9.987, 7.837], [1.81, 7.989, 3.216], [1.882, 10.959, 7.429], [6.825, 8.636, 12.519], [1.199, 11.26, 11.088], [7.358, 9.002, 4.445], [2.773, 4.384, 9.457], [10.612, 11.267, 10.616], [7.607, 1.516, 13.491], [2.135, 11.569, 14.008], [5.716, 1.871, 10.792], [1.725, 4.124, 2.871], [10.372, 6.524, 5.184], [7.491, 7.251, 1.085], [5.497, 3.769, 7.415], [2.507, 2.386, 12.449], [13.889, 10.144, 9.958], [11.124, 10.293, 4.827], [8.915, 1.239, 1.839]], "Se": [[6.088, 2.744, 5.329], [12.416, 5.893, 4.227], [2.159, 9.649, 12.586], [14.262, 8.948, 2.693], [7.077, 5.149, 8.537], [5.137, 4.131, 3.669], [8.796, 4.797, 4.899], [7.987, 2.458, 11.38], [13.086, 4.749, 8.075], [12.119, 11.4, 2.969], [2.287, 1.14, 14.538], [1.155, 13.128, 12.539], [13.246, 0.847, 13.853], [13.017, 8.018, 10.542], [9.737, 8.543, 3.791], [1.317, 7.401, 5.478], [9.607, 0.23, 14.251], [12.804, 0.892, 9.201], [4.705, 7.761, 13.532], [3.665, 2.762, 2.415], [2.21, 6.474, 10.515], [11.455, 10.722, 12.8], [11.117, 3.853, 13.082], [0.956, 4.12, 5.093], [9.084, 9.631, 9.848], [11.011, 2.227, 2.349], [12.504, 7.361, 14.446], [5.406, 14.15, 11.39], [2.385, 12.325, 9.283], [2.568, 6.145, 1.93], [7.056, 8.478, 6.707], [10.028, 11.621, 1.934], [9.763, 11.929, 5.854], [0.549, 3.515, 8.415], [0.681, 9.081, 8.286], [9.334, 5.735, 1.508], [7.742, 0.001, 3.486], [3.682, 5.236, 7.178], [1.718, 1.196, 10.617], [9.747, 2.638, 8.134], [10.423, 6.633, 7.556], [5.833, 14.551, 13.658], [6.436, 12.107, 8.348], [14.165, 3.483, 1.924], [12.353, 11.73, 9.07], [9.767, 7.009, 12.132], [0.338, 0.34, 3.335], [0.866, 11.793, 1.457], [3.694, 9.33, 2.765], [12.6, 9.269, 6.333], [6.673, 11.14, 3.648], [7.268, 2.713, 0.955], [6.19, 11.069, 12.213], [3.746, 13.236, 3.945], [5.238, 1.654, 8.501], [1.732, 0.746, 6.662], [0.462, 11.777, 5.682], [12.413, 1.762, 5.548], [7.933, 9.316, 0.208], [6.05, 5.974, 14.261], [4.628, 3.425, 12.214], [4.29, 11.921, 0.379], [1.065, 4.191, 13.066], [3.792, 10.227, 6.24], [9.2, 13.158, 10.718], [6.409, 7.219, 3.242], [4.996, 8.676, 9.69]]}}, "run_times": ["melt and quench on a learned NEP in LAMMPS, and an anneal on PET-MAD-S 1.6, 6 runs (100 atoms): 841 to 911 s each on 4 vCPUs (AMD EPYC).", "r²SCAN+rVV10 relaxation in VASP, 6 runs (100 atoms): 719 to 3,227 s each on 16 vCPUs (AMD EPYC, Intel Xeon).", "r²SCAN response to a field in VASP, 4 runs (100 atoms): 1,392 to 2,460 s each on 16 vCPUs (AMD EPYC).", "r²SCAN+rVV10 force constants in VASP, 4 runs (100 atoms): 354 to 859 s each on 16 vCPUs (AMD EPYC, Intel Xeon).", "r²SCAN+rVV10 elastic constants in VASP, 6 runs (100 atoms): 725 to 1,510 s each on 16 vCPUs (AMD EPYC, Intel Xeon).", "HSE06 levels in VASP, 4 runs (100 atoms): 120 to 255 s each on 16 vCPUs (AMD EPYC).", "r²SCAN optical spectrum in VASP, 4 runs (100 atoms): 504 to 810 s each on 16 vCPUs (AMD EPYC, Intel Xeon)."]}